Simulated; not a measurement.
{"formula": "AgPd2O4", "space_group": "C2/m", "property": "a calculation that gave no result", "of": {"calculation": "magnetocrystalline anisotropy", "settings": {"functional": "r2SCAN", "self-consistent": false}}, "method": {"name": "magnetocrystalline anisotropy, for the crystal as relaxed in r²SCAN", "program": "dft"}, "notes": ["The remaining notes are on the crystal's structure and ground state.", "Without a U, r²SCAN can turn an insulating oxide or halide with moments into a metal.", "r²SCAN can give a metal moments that are too large, or that the real one lacks, and can choose the wrong order."], "caution": "The crystal's structure or ground state is in some doubt; see the notes after the results.", "structure": {"cell": {"a": 12.267, "b": 3.066, "c": 5.449, "beta": 68.51}, "sites": [["Ag", "2b", 0, 0.5, 0], ["Pd", "4i", 0.2565, 0, 0.7488], ["O", "4i", 0.1582, 0, 0.1516], ["O", "4i", 0.3356, 0, 0.3339]], "relaxed_in": "r²SCAN", "starting_structure": "a calculated one from the Alexandria database"}, "ground_state": {"method": "r²SCAN", "program": "dft", "energy_above_hull_meV_per_atom": 123, "magnetic_order": "antiferromagnetic"}, "notes_on_the_results": {"notes": ["The anisotropy is not settled, since the spins' response to spin–orbit coupling could not be solved.", "The remaining notes are on the crystal's structure and ground state.", "The crystal's relaxation moved far from the starting structure."]}, "run_times": {"this_calculation": ["r²SCAN single point with force-theorem magnetic anisotropy, stopped by an error (14 atoms, 216 k-points, spin-polarised): 52 s on 16 vCPUs (Intel Xeon)."]}}